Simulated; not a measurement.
{"formula": "CeTcAsN", "space_group": "P4/nmm", "property": "electric field gradients and quadrupole couplings", "method": {"name": "r²SCAN", "program": "dft", "known_error": "In our tests on 74 crystals, none a known magnet or with a U, 83 quadrupole couplings lay typically 10% from the measured ones, but small ones can be far off, and in four salts with nearly degenerate d orbitals Fe's Mössbauer splittings were mostly 1.6 to 3 times too large."}, "notes": ["The gradients are for atoms at rest. Vzz is the tensor's principal value of largest size. A coupling is the size of eQVzz/h, for the isotope's tabulated quadrupole moment Q (Stone, IAEA, INDC(NDS)-0833, 2021).", "Spin–orbit coupling is left out, which can move the gradients at and beside Ce. In our tests it moved some heavy elements' by next to nothing, and Bi's in Bi₂Se₃ by over half.", "The gradients are those of the magnetic state, whose order, uneven filling of the orbitals or slight distortion can give a site a gradient or an asymmetry that the structure's symmetry forbids. Where it makes a site's atoms differ, the largest is given. An NQR line leaves out the hyperfine field of that order, which would split it.", "The remaining notes are on the crystal's structure and ground state.", "r²SCAN leaves the 4f electron of trivalent Ce at the Fermi level, which can make an insulator a metal. A partly filled 4f shell has several states in r²SCAN, and a calculation can end in one that is up to 0.1 eV per atom above the lowest.", "r²SCAN can give a metal moments that are too large, or that the real one lacks, and can choose the wrong order."], "caution": "Some of these results are doubtful; see the notes after them.", "values": {"sites": {"Ce": {"Vzz_1e21_V_per_m2": null}, "Tc": {"Vzz_1e21_V_per_m2": 4.18, "asymmetry": 0.0, "isotope": "99Tc", "quadrupole_coupling_size_MHz": 13.0, "highest_NQR_line_MHz": 2.17}, "As": {"Vzz_1e21_V_per_m2": -3.96, "asymmetry": 0.0, "Vzz_axis": "along c", "isotope": "75As", "quadrupole_coupling_size_MHz": 29.8, "highest_NQR_line_MHz": 14.9}, "N": {"Vzz_1e21_V_per_m2": 0.57, "asymmetry": 0.0, "isotope": "14N", "quadrupole_coupling_size_MHz": 0.281, "highest_NQR_line_MHz": 0.211}}}, "structure": {"origin_choice": 2, "cell": {"a": 3.983, "c": 8.816}, "sites": [["Ce", "2c", 0.25, 0.25, 0.3742], ["Tc", "2a", 0.75, 0.25, 0], ["As", "2c", 0.25, 0.25, 0.8291], ["N", "2b", 0.75, 0.25, 0.5]], "relaxed_in": "r²SCAN", "starting_structure": "a calculated one from the Alexandria database"}, "ground_state": {"method": "r²SCAN", "program": "dft", "energy_above_hull_meV_per_atom": 3, "magnetic_order": "ferromagnetic", "kind_of_order_is_decided_in_this_method": false}, "notes_on_the_results": {"notes": ["In 10²¹ V/m², Vzz comes out as +8.24 (asymmetry 0.00) at Ce. That isn't given as a value, since the f shell may be partly filled, and this calculation can't be relied on for which of its orbitals are filled.", "By Löwdin's projections, As's p orbital along the axis of Vzz holds 1.22 electrons, and the two across it 1.20 each on average. These counts move charge from anions to cations, so they compare only between sites with like neighbours, and to about 0.03 electron. In our tests an imbalance of under 0.2 electron followed the gradient poorly.", "At Tc and N, a coarser mesh of k-points may change the gradient by up to a quarter, or by 0.04 × 10²¹ V/m² where it is small.", "The remaining notes are on the crystal's structure and ground state.", "The magnetic order is undecided, since the lowest states are too close to rank with confidence."]}, "run_times": {"this_property": ["r²SCAN single point with electric field gradients, 2 runs (8 atoms, spin-polarised): 69 s (1,280 k-points) and 2.0 min (2,890 k-points) on 16 vCPUs (Intel Xeon).", "r²SCAN single point (8 atoms, 800 k-points, spin-polarised): 3.3 min on 4 vCPUs (Intel Xeon).", "Together these used 63 vCPU-minutes."]}}